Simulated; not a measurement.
{"formula": "Na4Ag2SbP", "space_group": "Amm2", "property": "effective masses", "method": {"name": "r²SCAN without spin–orbit coupling or phonons, as the bare bands' conductivity masses, averaged over each edge's carriers at 300 K", "program": "The DFT code and BoltzTraP2 26.3.1", "known_error": "In our tests against HSE06 with spin–orbit coupling, r²SCAN's mean masses were 8% off for the electrons of 12 semiconductors and 13% off for the holes of nine, which were mostly too light."}, "notes": ["A carrier's mass is the harmonic mean over directions.", "The distance to the next band is the least at one k-point, among the states within 0.1 eV of the edge.", "Spin–orbit coupling on its heavy atoms can change the masses markedly.", "Coordinates of k are in the reciprocal axes of the conventional cell."], "caution": "The crystal's structure or ground state is in some doubt; see the notes after the results.", "values": {"electron_mass_mₑ": 0.32, "electron_masses_by_direction_mₑ": {"along a": 0.15, "along c": 0.69, "along b": 0.82}, "electron_density_of_states_mass_mₑ": 0.5, "effective_density_of_conduction_states_at_300_K_per_cm3": 9e+18, "conduction_bottom_at": "Γ", "distance_to_the_next_conduction_band_eV": 0.06, "hole_mass_mₑ": 0.66, "hole_masses_by_direction_mₑ": {"along a": 0.49, "along b": 0.55, "along c": 1.5}, "hole_density_of_states_mass_mₑ": 0.72, "effective_density_of_valence_states_at_300_K_per_cm3": 1.5e+19, "valence_top_at": "zone-boundary point k = (0, 1, 0)", "distance_to_the_next_valence_band_eV": 0.13}, "structure": {"cell": {"a": 5.639, "b": 8.956, "c": 7.564}, "sites": [["Na", "4d", 0, 0.1712, 0], ["Na", "4e", 0.5, 0.1816, 0.287], ["Ag", "4c", 0.2517, 0, 0.6717], ["Sb", "2a", 0, 0, 0.3681], ["P", "2b", 0.5, 0, 0.9361]], "relaxed_in": "r²SCAN", "starting_structure": "a calculated one from the Open Quantum Materials Database"}, "ground_state": {"method": "r²SCAN", "program": "dft", "energy_above_hull_meV_per_atom": 11, "magnetic_order": "none"}, "notes_on_the_results": {"notes": ["The remaining notes are on the crystal's structure and ground state.", "Without spin–orbit coupling, a narrow gap in r²SCAN of a compound of Sb, Te, Hg or Tl can be too wide as well as too narrow."]}, "run_times": {"this_property": ["r²SCAN single point with band energies (8 atoms, 48 k-points, bands at 58 k-points): 17 s on 4 vCPUs (Intel Xeon).", "r²SCAN single point with band energies, 5 runs (8 atoms, 48 k-points): from 9 s (bands at 254 k-points) to 15 s (bands at 320 k-points) on 16 vCPUs, summing to 61 s.", "BoltzTraP2, band interpolation and Boltzmann transport (8 atoms, 4 bands, 797 irreducible k-points): 28 s on 4 vCPUs (AMD EPYC).", "Together these used 19 vCPU-minutes."]}}